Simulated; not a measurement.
{"formula": "CaLaMgTaO6", "space_group": "Pc", "property": "relaxed structure and formation energy", "method": {"name": "r²SCAN", "program": "dft", "known_error": "On oxides and halides in our tests, it missed measured formation enthalpies by 0.07 eV per atom and volumes by 1% on average. Its competing phases and elements may have used any of our builds. Put on one zero, their energies agreed within 0.13 meV per atom in nine of ten, but about one magnetic run in fifty ended in another state."}, "notes": ["A learned potential took the relaxation's first steps, and DFT finished it. No distortion of lower symmetry was looked for, except any that an order of spins or orbitals brings, so the crystal may be unstable against one.", "The values with spin–orbit coupling rest on a further run, with no atom moved. All the others leave it out.", "The hull is built from a list of measured and predicted phases of these elements, in the same method. Most of those were relaxed by a learned potential and then loosely by DFT, which in a few left the potential's cell as it was.", "In our tests the cohesive energies of 22 transition metals missed by 0.4 eV per atom on average, and a compound carries its elements' errors in proportion.", "A label such as O1 counts that element's sites, in the structure's order.", "Our list of phases has no other structure of this formula, so none was compared.", "The relaxed crystal is itself among the listed phases, one from the Materials Project.", "In a wide-gap oxide of Ti, V, Nb, Ta, Mo or W, the gap in r²SCAN is typically 0 to 15% below the measured edge of absorption, by our tests."], "structure": {"cell": {"a": 5.54, "b": 5.644, "c": 9.63, "beta": 125.04}, "sites": [["Ca", "2a", 0, 0.2026, 0], ["La", "2a", 0.4777, 0.2885, 0.4974], ["Mg", "2a", 0.2373, 0.2501, 0.7493], ["Ta", "2a", 0.7358, 0.2481, 0.2473], ["O", "2a", 0.0648, 0.0441, 0.2923], ["O", "2a", 0.4036, 0.4478, 0.2035], ["O", "2a", 0.4879, 0.0357, 0.7024], ["O", "2a", 0.5854, 0.2736, 0.0053], ["O", "2a", 0.8976, 0.2211, 0.4927], ["O", "2a", 0.9841, 0.465, 0.7983]], "relaxed_in": "r²SCAN", "before_relaxation": {"source": "a calculated one from the Materials Project", "space_group": "Pc", "cell": {"a": 5.586, "b": 5.728, "c": 9.68, "beta": 125.23}, "sites": [["Ca", "2a", 0, 0.2044, 0], ["La", "2a", 0.4861, 0.2999, 0.4988], ["Mg", "2a", 0.2452, 0.2464, 0.751], ["Ta", "2a", 0.7456, 0.243, 0.2504], ["O", "2a", 0.0833, 0.0537, 0.2942], ["O", "2a", 0.4108, 0.4391, 0.2074], ["O", "2a", 0.5144, 0.047, 0.7082], ["O", "2a", 0.5894, 0.2747, 0.0062], ["O", "2a", 0.9065, 0.2177, 0.496], ["O", "2a", 0.9875, 0.4645, 0.7993]]}}, "values": {"formation_energy_eV_per_atom": -3.402, "energy_above_hull_meV_per_atom": 0, "cohesive_energy_eV_per_atom": 6.67, "band_gap_eV": 4.71, "gap_is_direct": false, "least_direct_gap_eV": 4.73, "density_g_per_cm3": 6.47, "volume_Å3_per_atom": 12.33, "magnetic_order": "none", "formation_energy_with_spin_orbit_eV_per_atom": -3.401, "band_gap_with_spin_orbit_eV": 4.67, "least_direct_gap_with_spin_orbit_eV": 4.67, "dimensions_of_bonding": 3, "is_polar": true, "nearest_neighbours_Å": {"Ta–O": 1.98, "Mg–O": 2.07, "Ca–O": 2.36, "La–O": 2.38}, "neighbours": {"Ca": "8 O at 2.36 to 2.80 Å [2 more O at 3.24 to 3.30 Å]", "La": "8 O at 2.38 to 2.81 Å [2 more O at 3.21 to 3.22 Å]", "Mg": "6 O at 2.07 to 2.10 Å [MgO₆ octahedron]", "Ta": "6 O (2 at 1.98 and 4 at 1.99 Å) [TaO₆ octahedron]", "O1 and O3": "1 Ta at 1.98 to 1.99 Å, 1 Mg at 2.07 to 2.08 Å, 1 La at 2.41 to 2.42 Å and 2 Ca at 2.62 to 2.80 Å", "O2 and O6": "1 Ta at 1.99 Å, 1 Mg at 2.10 Å, 1 Ca at 2.39 to 2.40 Å and 2 La at 2.66 to 2.81 Å", "O4 and O5": "1 Ta at 1.98 to 1.99 Å, 1 Mg at 2.08 to 2.09 Å, 1 Ca at 2.36 to 2.45 Å and 1 La at 2.38 to 2.53 Å"}, "shortest_distances_of_other_pairs_Å": {"Ca–Mg": 3.22, "Ca–Ta": 3.23, "La–Mg": 3.26, "La–Ta": 3.27, "Ca–La": 3.84, "Mg–Ta": 3.93}, "lowest_mixture_of_other_formulas": [{"formula": "Ca4Ta2O9", "space_group": "P2_1/c", "share_of_atoms": 0.375, "formation_energy_eV_per_atom": -3.342, "structure_is_from": "the Materials Project"}, {"formula": "La3Mg2TaO9", "space_group": "P2_1/c", "share_of_atoms": 0.375, "formation_energy_eV_per_atom": -3.468, "structure_is_from": "the Materials Project"}, {"formula": "LaTaO4", "space_group": "P2_1/c", "share_of_atoms": 0.15, "formation_energy_eV_per_atom": -3.521, "structure_is_from": "the Materials Project"}, {"formula": "MgO", "space_group": "Fm-3m", "share_of_atoms": 0.1, "formation_energy_eV_per_atom": -2.973, "structure_is_from": "the Materials Project"}], "energy_above_that_mixture_meV_per_atom": -23}, "notes_on_the_results": {"notes": ["Through its 8 O, Ca shares faces with 1 Mg and 1 Ta, edges with 4 La, 2 Mg and 2 Ta, and corners with 4 Ca, 2 La, 1 Mg and 1 Ta. Through its 8 O, La shares faces with 1 Mg and 1 Ta, edges with 4 Ca, 2 Mg and 2 Ta, and corners with 2 Ca, 4 La, 1 Mg and 1 Ta. Through its 6 O, Mg shares faces with 1 Ca and 1 La, edges with 2 Ca and 2 La, and corners with 1 Ca, 1 La and 6 Ta. Through its 6 O, Ta shares faces with 1 Ca and 1 La, edges with 2 Ca and 2 La, and corners with 1 Ca, 1 La and 6 Mg.", "The formation energy is relative to fcc Ca, double hcp La, hcp Mg, bcc Ta and O₂ molecules.", "No moments survive from a start with parallel spins.", "The band gap is indirect, from a point near k = (0.39, 0.01, −0.57) to Γ. The least direct gap lies at Γ. Here k is in the reciprocal axes of the conventional cell."]}, "run_times": {"relaxation_and_ground_state": ["The learned potential PET-MAD, first guess at the structure, which DFT may not use (20 atoms): 12 s on 4 vCPUs (Intel Xeon).", "r²SCAN single point, 3 runs (20 atoms): from 13 s (24 k-points) to 1.7 min (150 k-points) on 4 vCPUs (AMD EPYC), summing to 2.2 min.", "r²SCAN relaxation (20 atoms, 36 k-points, 5 steps): 27 s on 4 vCPUs (Intel Xeon 6975P-C).", "r²SCAN single point with band energies (20 atoms, 36 k-points, bands at 91 k-points): 17 s on 16 vCPUs (AMD EPYC).", "r²SCAN single point with band energies, 2 runs (20 atoms, 36 k-points): 21 s (bands at 17 k-points) and 26 s (bands at 28 k-points) on 4 vCPUs (AMD EPYC).", "r²SCAN+SOC single point with band energies (20 atoms, 24 k-points, bands at 13 k-points): 26 s on 16 vCPUs (AMD EPYC).", "Together these used 26 vCPU-minutes."]}}